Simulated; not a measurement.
{"series": "The intrinsic stacking fault on (1 1 1) in zinc-blende ZnSe, by free carriers", "what_changes": "the free carriers", "about": "These values are gathered from the members' own records, and the series may have further members that aren't given here. A pair of members is compared in the methods that have both. The methods disagree on it if two put it in opposite orders, each by more than any stated margin, and it's otherwise too close to tell if one is within that margin. Signs are counted likewise. A percentage is null where the mean size is within the margin. Agreement between methods doesn't show that they're right.", "quantities": [{"quantity": "the fault's energy, in mJ/m²", "methods_and_checks": [{"for": ["10×10²⁰ free electrons per cm³", "2×10²⁰ free electrons per cm³", "2×10²⁰ free holes per cm³", "10×10²⁰ free holes per cm³"], "about": "r²SCAN relaxed a member in the DFT code, with plane waves and PAW, and any other functional is a single point on that structure, scaled to its own volume but for HSE06 and TASK. The carriers have a uniform background of opposite charge in place of dopants, in the neutral crystal's lattice. The smearing weakens their binding, and a deep level can draw only on the carriers of this short cell. Against measured intrinsic, I2 and single Shockley faults in 20 semiconductors, the median error was 10% (6 mJ/m²) in r²SCAN, 11% in HSE06, 18% in PBEsol and 29% in LDA. r²SCAN missed by a factor of 1.7 to 4.6 in ZnO, where it was low, and in GaN, InN, BeO, ZnS and ZnSe, where it was high. Other stackings' energies weren't checked. The effect of strain or of carriers hasn't been checked against measurements."}, {"for": ["none"], "about": "r²SCAN relaxed a member in the DFT code, with plane waves and PAW, and any other functional is a single point on that structure, scaled to its own volume but for HSE06 and TASK. Against measured intrinsic, I2 and single Shockley faults in 20 semiconductors, the median error was 10% (6 mJ/m²) in r²SCAN, 11% in HSE06, 18% in PBEsol and 29% in LDA. r²SCAN missed by a factor of 1.7 to 4.6 in ZnO, where it was low, and in GaN, InN, BeO, ZnS and ZnSe, where it was high. Other stackings' energies weren't checked."}], "members": [{"member": "10×10²⁰ free electrons per cm³", "note": "In HSE06 the DFT code warned of excitonic_instability. That is a numerical caution on a cell with little or no gap, and not a finding.", "r2SCAN": 27.3, "HSE06": 20.7, "PBEsol": 27.4, "LDA": 29.7}, {"member": "2×10²⁰ free electrons per cm³", "r2SCAN": 21.2, "HSE06": 15.2, "PBEsol": 21.8, "LDA": 25.2}, {"member": "none", "r2SCAN": 19.0, "HSE06": 13.2, "PBEsol": 19.6, "LDA": 23.0}, {"member": "2×10²⁰ free holes per cm³", "r2SCAN": 19.0, "HSE06": 12.2, "PBEsol": 19.6, "LDA": 23.0}, {"member": "10×10²⁰ free holes per cm³", "note": "In HSE06 the DFT code warned of excitonic_instability. That is a numerical caution on a cell with little or no gap, and not a finding.", "r2SCAN": 19.6, "HSE06": 12.8, "PBEsol": 20.3, "LDA": 23.8}], "agreement": {"margin": 2.0, "all methods": {"on_each_member's_sign": {"agree": 5, "disagree": 0}, "on_each_pair's_order": {"agree": 5, "disagree": 0, "too_close_to_tell": 5}}, "HSE06 against r2SCAN": {"on_each_member's_sign": {"agree": 5, "disagree": 0}, "on_each_pair's_order": {"agree": 5, "disagree": 0, "too_close_to_tell": 5}, "mean_difference": -6.4, "mean_absolute_difference_as_percent_of_the_mean_size": 30.2, "mean_absolute_difference_in_changes_between_members_as_percent_of_their_mean_size": 14.9}, "PBEsol against r2SCAN": {"on_each_member's_sign": {"agree": 5, "disagree": 0}, "on_each_pair's_order": {"agree": 6, "disagree": 0, "too_close_to_tell": 4}, "mean_difference": 0.52, "mean_absolute_difference_as_percent_of_the_mean_size": 2.5, "mean_absolute_difference_in_changes_between_members_as_percent_of_their_mean_size": 6.4}, "LDA against r2SCAN": {"on_each_member's_sign": {"agree": 5, "disagree": 0}, "on_each_pair's_order": {"agree": 6, "disagree": 0, "too_close_to_tell": 4}, "mean_difference": 3.72, "mean_absolute_difference_as_percent_of_the_mean_size": 17.5, "mean_absolute_difference_in_changes_between_members_as_percent_of_their_mean_size": 19.1}}}]}